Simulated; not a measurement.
{"film": "amorphous In–Ga–Zn oxide (In:Ga:Zn = 1:1:2)", "defect": "a doubly ionised oxygen vacancy", "series": "Oxygen vacancies in whole cells of amorphous In–Ga–Zn oxides, from film to film", "method": "Plane-wave PAW DFT in our DFT code, at the one k-point (¼, ¼, ¼) and at the film's own fixed lattice. r²SCAN found the structures, with the middle of a smooth cutoff at 330 eV in the searches and then at 540 eV. HSE06, DD-PBE0 and HISS are single points at those structures, at 510 eV. DD-PBE0 has 1/ε∞ = 0.28 of exact exchange, by the film's calculated ε∞, and HISS is a double range-separated hybrid. An even number of electrons was relaxed without spin, and then tested for a lower magnetic state in r²SCAN, but not in the hybrids. \"HSE06, relaxed\" has each structure converged again in HSE06. The search alone was at the k-point (½, ½, ½). A site is named by the metals about its O in the perfect film. A vacancy's site is the O's place that is left over when all O are matched to those by the least movement. The vacancy was relaxed at every O, and again with each near O halfway into it. Further starts came from a learned potential, which relaxed nine hard shakes at every O, and annealed the 16 lowest sites for 16 ps at up to 900 K. The neutral vacancy was relaxed at every O and about the lowest ionised forms, with metals drawn together, but had no anneal of its own, which may raise the level. A neutral form counts only if it keeps its electrons, though one that gives them to the conduction band may lie lower. A minimum or a hop wasn't kept if its atoms that move over 0.5 Å (16 or more, for a neutral form) form a chain across the cell, and so join their own images. A glass can relax for good when it's disturbed. So at low or limiting minima the defect was undone and the film relaxed, and any gain of over 0.05 eV was added back there, and at each minimum that is nearer to that film than to the first. That test can miss a gain, so a low site may still owe some of its depth to one. It can also find a gain that a form hadn't taken, which puts that form too high. A vacancy's O was put back in its own place and in other holes, 24 of them for the lowest sites. A minimum's chain across the cell was counted from the first film. But once the search had ended, up to two refused minima of charge +2 were tested further, if they lay over 0.05 eV under the lowest and had no chain as counted from a film that had relaxed for good. Each was kept if it stayed that low after more tests for a gain, and also after allowing for its change against plain vacancies in a cell four times as large. A gain that those tests found was also added back at any kept minimum that is nearer to its film than to every earlier one. The table's energies are r²SCAN single points at 540 eV on the search's structures. An O's lowest minimum may also be one that the search for hops came upon, and the low sites were searched hardest. The cell's lowest were relaxed again at 540 eV. A linear fit of ours, of the hybrids' energies to interatomic distances, then picked any further minima of charge +2 that a hybrid might put under the lowest, and up to three of those were converged too. One was passed over if it lay in another relaxed film, or if its own or a neighbour's undoing showed a gain in r²SCAN, or by that fit one of over half its depth in a hybrid. No value is the fit's. A formation energy has the Fermi level at the same method's conduction edge, with the atoms at rest, counts O from ½O₂ and H from ½H₂, and has Kumagai and Oba's correction for a charge's images, as the mean over the cell's converged structures at that charge. The level is the Fermi level at which the lowest forms that were found at the two charges tie, wherever they lie in the cell. It's counted from that edge, so one in the gap is negative. Lengths, charges and harmonic wavenumbers are r²SCAN's. In, Ga and Zn count as bonded to O within 2.65, 2.35 and 2.5 Å, and to H within 2.45, 2.2 and 2.25. A bond to O is broken or made if it passes that by 0.15 Å on both sides.", "film's_making": "The film is modelled by 8 cubic, periodic and stoichiometric cells of 162 atoms, with no surface and no hydrogen of their own. A learned potential cooled each from a melt, at 30 K/ps from 1,900 to 700 K, at no pressure. Most compositions were cooled more slowly, but those like this one then tend to crystallise. r²SCAN relaxed the cells to zero pressure, though a cube keeps a shear stress of about 1 GPa, and aged them: it put a vacancy (neutral, and +2) or a proton at each O, or a hydride beside each metal atom, relaxed, undid that and relaxed again, and kept any form that was over 0.04 eV lower with no O–O or metal–metal bond. A wider search can still find lower ones. A sputtered or ALD film isn't made so, and its structure may differ.", "known_errors": "In six cells of different compositions, r²SCAN's search for the ionised vacancy went on with more starts at every O, about 65% more hops and a longer anneal at 1,000 K, which lowered the lowest site in two, by 0.05 and 0.15 eV (2 and 10% of the long-range barrier). None of those cells was of lowered density. A minimum that is nearer to several relaxed films than to the first takes the greatest of their gains, which may be too much. At the search's own sites every method takes r²SCAN's gain, which the lowest has in about a third of the cells. Some of a site's depth in a hybrid may be a gain of the film's that r²SCAN lacks. The remaining tests were of defects at single sites in such films. Forms in five compositions were relaxed again in cells eight times as large, in r²SCAN at the lower cutoff and with no new search. Some bare vacancies then gave their electrons to the band, and fell by 0.4 to 1.5 eV (30% of r²SCAN's gap or more), so the small cell can hold forms that a film wouldn't. They were all three neutral ones whose filled level lay within 0.3 eV of the conduction edge, three of 13 from there to 0.7, and seven of nine at +1 within 0.6, but none of 13 deeper forms. With electrons kept at the defect, 39 levels moved by 0.05 eV (root mean square; 4% of that gap), and 81 formation energies by 0.06, but 20 others, in which more than five atoms move over 0.5 Å, by 0.18 (15%). At the same structures, 16 r²SCAN levels differed in VASP by 0.04 eV, and 40 formation energies by 0.07 (root mean squares; 3 and 5% of the gap). From each method's conduction edge, 29 levels lay on average 0.57 eV higher in r²SCAN than in the RPA with G₀W₀'s edge, and 0.40 higher in HSE06 (19 and 14% of G₀W₀'s gap). DD-PBE0's and HISS's differed from the RPA's by 2 and 5% of it (root mean squares), though their gaps are 17% wider.", "lab_check": "We found no measured thermodynamic level or formation energy of this defect in an amorphous film, so those and their trends with composition are unchecked. In crystalline ZnO, each method makes the vacancy deep, with no stable +1 charge, as is observed. Its filled level's depth there was 32% (1.0 eV) less than its absorption peak's energy in HSE06, which misses our bar of 0.8 eV, and 9 to 11% less in DD-PBE0 and HISS. With no bar set, 53 neutral vacancies' filled levels in amorphous InGaZnO₄ were compared with the mean optical depths of states in two sorts of transistor, which were put down to vacancies only by comparison with DFT. On average HSE06's were 17 and 31% too shallow, DD-PBE0's 36 and 13% too deep, and HISS's within 15%. HSE06's gap of amorphous InGaZnO₄ is 21% under measured ones, and DD-PBE0's and HISS's are 8 to 9% over.", "cell": {"name": "cell 4", "atoms": "In18 Ga18 Zn36 O90", "side_Å": 12.73, "film's_density_g/cm³": 5.67, "defects_per_cm³": "5e+20"}, "table_in_r²SCAN": {"columns": "the O that was taken out and its metals; after a plain relaxation, the O whose place is vacant, the furthest move of an atom in Å and the energy; and the energy of the lowest minimum that was found with the first O's place vacant. Energies are in eV, over the table's lowest.", "rows": ["72 InGaZn2 72 0.8 1.73 1.41", "73 InGaZn2 73 1.4 0.37 0.37", "74 InGaZn2 74 1.0 1.23 1.23", "75 InGa2 75 1.6 2.77 2.77", "76 In3Zn 76 1.2 1.92 1.46", "77 GaZn3 77 1.6 0.57 0.15", "78 InGaZn 78 0.6 3.01 2.91", "79 In2Ga 79 1.3 1.55 1.51", "80 GaZn2 80 0.7 2.83 2.22", "81 InGaZn2 81 1.1 0.90 0.85", "82 InGaZn2 82 0.8 0.19 0.19", "83 InGa2Zn 83 1.1 2.41 2.41", "84 Ga2Zn 84 1.1 1.78 0.64", "85 GaZn2 85 1.1 1.47 1.47", "86 GaZn3 86 1.4 1.22 0.78", "87 InGa2 87 1.0 1.52 1.50", "88 InGaZn 88 0.6 2.09 1.92", "89 InGaZn2 89 0.9 1.10 0.75", "90 GaZn3 90 1.6 0.93 0.88", "91 In2Zn2 91 0.6 2.89 2.56", "92 In2Zn2 92 0.8 1.46 1.46", "93 InGaZn2 93 1.1 1.70 1.70", "94 InGaZn2 94 0.6 1.82 1.26", "95 In2Zn2 95 1.1 1.45 1.34", "96 Ga2Zn 96 1.5 0.61 0.61", "97 InZn2 97 0.6 1.32 1.32", "98 In2Zn 98 0.7 1.49 1.43", "99 In3Zn 99 1.6 1.51 1.30", "100 InZn3 100 0.8 1.98 1.94", "101 InGaZn2 101 0.7 2.71 2.43", "102 In2Zn2 102 1.0 1.42 1.39", "103 In2Zn2 103 1.1 2.49 2.24", "104 InZn2 104 1.0 2.83 2.81", "105 InGaZn 105 1.8 1.42 1.42", "106 In2Ga 106 1.3 2.07 2.07", "107 InZn2 107 0.8 1.38 1.29", "108 GaZn2 108 0.8 2.26 1.70", "109 GaZn2 109 0.9 1.36 0.69", "110 InZn3 110 0.7 1.52 1.29", "111 In3Zn 111 0.6 1.87 1.29", "112 In2Zn2 112 0.9 0.71 0.67", "113 InGaZn 113 1.3 1.26 1.26", "114 GaZn3 114 1.5 1.21 1.21", "115 In3Zn 115 1.1 1.87 1.86", "116 Ga2Zn 116 1.5 1.38 0.34", "117 Ga2Zn 117 1.8 1.06 1.03", "118 InGaZn2 118 1.0 1.98 1.71", "119 In2Ga 112 2.3 1.22 1.44", "120 InGa2 120 0.9 2.78 2.23", "121 InGaZn 121 0.5 1.04 0.38", "122 InGaZn2 122 0.8 0.72 0.38", "123 In2Zn2 123 1.2 1.91 1.91", "124 InZn3 124 0.5 1.50 1.50", "125 InGa3 125 1.5 0.67 0.58", "126 InZn3 82 1.9 0.34 0.25", "127 InZn3 160 1.6 1.25 1.13", "128 InGa2Zn 102 2.1 2.05 2.00", "129 In2Zn2 129 0.7 1.40 1.00", "130 InGaZn 130 1.2 0.92 0.92", "131 InGaZn 131 1.1 1.12 0.78", "132 InGaZn 132 0.7 2.11 1.72", "133 In2Zn2 133 1.0 0.33 0.33", "134 InZn3 134 1.2 1.79 1.41", "135 InGa2Zn 135 0.7 1.41 0.87", "136 InGaZn2 136 1.8 1.65 1.58", "137 InGaZn2 137 0.5 2.31 2.05", "139 GaZn3 139 1.2 1.78 0.97", "140 InZn3 140 1.1 1.12 1.00", "141 InZn2 141 1.0 1.57 0.41", "142 GaZn2 142 1.0 1.21 0.92", "143 GaZn2 143 1.1 1.99 1.99", "144 In3Zn 144 1.1 1.63 1.25", "145 In2Zn2 145 0.8 2.50 2.42", "146 InGaZn2 146 0.5 2.16 2.16", "147 GaZn2 147 1.6 1.00 1.00", "148 InGaZn2 148 1.0 0.60 0.38", "149 In2Ga 149 1.3 1.13 0.25", "150 InZn3 150 1.9 0.88 0.00", "151 Ga2Zn 151 1.3 0.73 0.36", "152 GaZn2 152 0.9 1.58 1.45", "153 InGaZn 135 1.9 0.87 none", "154 InGaZn 154 1.3 1.51 1.08", "155 Ga2Zn 155 1.0 2.46 2.26", "156 InGaZn 156 1.4 1.28 1.28", "157 In2GaZn 157 0.8 2.76 2.33", "158 InZn3 158 0.6 1.00 0.44", "159 Ga2Zn2 159 1.3 1.23 1.14", "160 GaZn3 160 0.6 1.07 0.37", "161 In2Zn2 161 1.7 1.88 1.88"], "after_a_plain_relaxation": {"mean_eV": 1.54, "standard_deviation_eV": 0.65, "mean_by_metals_eV": {"GaZn3": "1.13 at 6 sites", "InZn3": "1.27 at 9 sites", "Ga2Zn": "1.34 at 6 sites", "InGaZn2": "1.41 at 15 sites", "In2Ga": "1.49 at 4 sites", "InGaZn": "1.51 at 11 sites", "In2Zn2": "1.68 at 11 sites", "GaZn2": "1.71 at 8 sites", "In3Zn": "1.76 at 5 sites", "InZn2": "1.78 at 4 sites", "InGa2Zn": "1.96 at 3 sites", "InGa2": "2.35 at 3 sites"}}}, "O_whose_plain_relaxation_failed_or_spanned_the_cell": {"In2GaZn": 1}, "cell's_gap_eV": {"r²SCAN": 1.33, "HSE06": 2.48, "DD-PBE0": 3.46, "HISS": 3.37, "HSE06, relaxed": 2.56}, "lowest_at_charge_+2": [{"site": "O 150 (InZn3)", "its_metals_in_the_perfect_film_(and_how_many_O_each_has)": "Zn at 1.90 Å (4 O), Zn at 2.01 Å (4 O), Zn at 2.13 Å (5 O), In at 2.22 Å (6 O)", "film's_change": {"furthest_move": "Zn by 2.45 Å", "move_over_0.5_Å": "10 Zn, 9 O, 1 Ga and 1 In", "bonds_broken": "1 In–O, 2 Ga–O and 14 Zn–O", "bonds_made": "1 In–O, 3 Ga–O and 11 Zn–O"}, "atoms_within_3.5_Å_xyz": "In -1.10 1.76 1.26; Zn 1.56 -0.38 1.92; O -2.13 -1.42 -0.58; O 0.02 0.49 2.59; O 1.89 1.22 -1.39; O 0.69 2.65 0.91; Ga -2.84 0.38 -0.79; O -2.77 0.42 1.15; O -1.92 0.41 -2.49; Ga 1.51 2.88 -0.69; O -2.32 2.31 -0.59; O 0.73 -1.48 -2.90; O 3.19 0.27 0.96; In -1.44 -1.66 -2.53; Zn 1.40 0.38 -3.07; Zn -1.13 2.17 -2.48; O 0.75 -3.38 -0.44", "formation_energy_eV": {"r²SCAN": 2.13, "HSE06": 2.37, "DD-PBE0": 3.25, "HISS": 3.46, "HSE06, relaxed": 2.42}, "notes": ["The site and the change that are given are counted from the first film, by which this form spans the cell. It lies nearer to a film that has itself relaxed, in which it's the vacancy of an O on Ga2Zn2, 8.2 Å from that site, and moves 7 atoms by over 0.5 Å. It was kept after the search had ended, so no hop from it or neutral form about it was tried, and the barrier and D take the search's way across, which wasn't sought in its own film.", "In r²SCAN at the search's settings it lies 0.17 eV (14% of the long-range barrier) under the lowest site that the search kept. Relaxed again in a cell four times as large, where its form may change, it rises by 0.03 eV (3%) against plain vacancies, which isn't included.", "Its own film has gained 0.34 eV in the search's r²SCAN, and at the higher cutoffs 0.31 eV in r²SCAN, 0.32 eV in HSE06, 0.29 eV in DD-PBE0 and 0.27 eV in HISS. Each method had its own gain added back, with HSE06's for relaxed HSE06. A further 0.06 eV was added in every method, for a lower film that its own or another minimum's test found. For D that gain is a free energy, with both films' vibrations, and is never under zero. The search's own sites lack those corrections, so their shares of the time don't quite compare, and for D at the edge the neutral form has the vibrations of the lowest of them."]}, {"site": "O 77 (GaZn3)", "its_metals_in_the_perfect_film_(and_how_many_O_each_has)": "Ga at 1.87 Å (4 O), Zn at 1.97 Å (4 O), Zn at 2.03 Å (5 O), Zn at 2.18 Å (5 O)", "film's_change": {"furthest_move": "O by 1.96 Å", "move_over_0.5_Å": "7 O, 1 Ga and 7 Zn", "bonds_broken": "2 In–O and 5 Zn–O", "bonds_made": "1 In–O, 2 Ga–O and 9 Zn–O"}, "atoms_within_3.5_Å_xyz": "Zn -2.24 -0.03 0.09; Zn -0.30 1.75 1.50; Zn -0.31 -2.25 -1.15; O 0.34 2.68 -0.11; O -1.96 -1.91 -0.35; O -1.99 0.65 1.87; O -2.21 1.14 -1.54; O -0.63 -1.96 2.16; O 0.75 0.99 -2.73; O 0.43 0.73 3.01; O 2.62 -1.05 -1.67; Zn 2.49 -2.14 -0.12; O 0.84 -3.18 0.13; Zn 1.72 2.28 -1.66; Ga -1.05 -0.46 3.11; O 2.48 -1.35 1.77", "formation_energy_eV": {"r²SCAN": 2.31, "HSE06": 2.51, "DD-PBE0": 3.4, "HISS": 3.56, "HSE06, relaxed": 2.57}}], "lowest_at_charge_0,_from_210_starts": [{"site": "O 127 (InZn3)", "trapped_electrons": {"of_the_highest_filled_level": "In with 3 O has 29% (and gains 0.90 e), Zn with 4 O has 11% (and gains 0.17 e)", "closest_of_those_metals": "In–Zn at 2.75 Å, against 3.39 in the perfect film"}, "film's_change": {"furthest_move": "In by 1.45 Å", "move_over_0.5_Å": "2 In, 5 O and 1 Zn", "bonds_broken": "4 In–O, 1 Ga–O and 4 Zn–O", "bonds_made": "3 In–O and 4 Zn–O"}, "atoms_within_3.5_Å_xyz": "O 1.64 -0.25 0.38; Zn 0.62 1.58 0.50; Zn 0.36 -1.90 0.69; In -1.95 -0.43 0.89; O 1.11 2.22 -1.31; O -0.98 0.84 -2.67; O -2.72 1.50 0.31; Ga 3.04 -0.30 -0.83; Zn 0.94 1.06 -2.86; Zn 2.33 -0.15 2.21; O 1.51 1.83 2.24; O 1.13 -2.96 -0.82; O -0.71 3.18 0.29; In -1.68 2.44 -1.58; O 1.23 -1.97 2.54", "formation_energy_eV": {"r²SCAN": 2.5, "HSE06": 2.28, "DD-PBE0": 2.36, "HISS": 2.72, "HSE06, relaxed": 2.27}}, {"site": "O 127 (InZn3)", "trapped_electrons": {"of_the_highest_filled_level": "In with 3 O has 29% (and gains 0.86 e), Zn with 4 O has 13% (and gains 0.24 e)", "closest_of_those_metals": "In–Zn at 2.67 Å, against 3.39 in the perfect film"}, "film's_change": {"furthest_move": "O by 1.54 Å", "move_over_0.5_Å": "3 O, 2 In and 3 Zn", "bonds_broken": "3 In–O and 2 Zn–O", "bonds_made": "2 In–O and 2 Zn–O"}, "atoms_within_3.5_Å_xyz": "O 1.61 0.00 0.28; Zn 0.80 1.85 0.50; Zn 0.24 -1.95 0.68; In -1.99 -0.51 0.84; Zn 0.81 0.71 -2.56; O -1.03 0.81 -2.78; O -2.71 1.42 0.29; Zn 2.25 -0.13 2.17; O -0.69 3.08 0.10; Ga 3.10 -0.27 -0.81; O 1.13 -3.00 -0.77; O 1.51 1.82 2.33; O 1.20 -1.94 2.49; O 1.17 2.52 -1.99; O -1.52 -2.23 -2.18; O 2.43 -0.18 -2.49", "formation_energy_eV": {"r²SCAN": 2.73, "HSE06": 2.54, "DD-PBE0": 2.6, "HISS": 2.96, "HSE06, relaxed": 2.54}}], "level_(+2/0)_from_the_conduction_edge_eV": {"r²SCAN": 0.18, "HSE06": -0.04, "DD-PBE0": -0.44, "HISS": -0.37, "HSE06, relaxed": -0.07}, "methods_agree_on_its_sign": false, "notes": ["In the search, the defect was undone at 74 minima of charge +2, and gains of up to 1.00 eV were added back at 104 of all 660.", "In the search's r²SCAN a refused minimum lay 0.09 eV (7% of the long-range barrier) under the lowest site, in a film that had relaxed for good, with the gain that was then known added back. It wasn't kept, as its own or a neighbouring minimum's test found a still lower film, though it may not have taken all that gain.", "After those tests another refused minimum of that sort lay 0.43 eV (34% of the long-range barrier) under the lowest that is kept, in the search's r²SCAN. It didn't have the full tests, which most such minima fail.", "Of the minima that the fit picked, 2 were passed over for a likely gain of the film's, which wasn't added back."], "run_times": ["rough r²SCAN relaxations of a search, in our DFT code, 87 runs (161 atoms): 146 to 647 s each on 8 vCPUs (AMD EPYC, Intel Xeon).", "relaxations with a learned potential, and not DFT, 2 runs (161 atoms): 60 to 84 s each on one shared H100.", "anneals by molecular dynamics, and relaxations with a learned potential, and not DFT, 2 runs (161 atoms): 335 to 339 s each on one shared H100.", "r²SCAN single points at the search's sites, with the search for lower states, in our DFT code, 7 runs (161 atoms): 71 to 158 s each on one H200.", "r²SCAN single points at the search's sites, with the search for lower states, in our DFT code (161 atoms): 14 s on one H100.", "rough r²SCAN relaxations of a search, in our DFT code, 28 runs (161 to 162 atoms): 8 to 81 s each on one H200.", "r²SCAN relaxation and single point, in our DFT code, 11 runs (161 to 162 atoms): 12 to 22 s each on one H200.", "single points in HSE06, DD-PBE0, HISS, with the search for lower states, in our DFT code, 20 runs (161 to 162 atoms): 35 to 102 s each on one H200.", "HSE06 relaxation and single point, in our DFT code, 11 runs (161 to 162 atoms): 19 to 31 s each on one H200.", "single points in r²SCAN, HSE06, DD-PBE0, HISS, with the search for lower states, in our DFT code (162 atoms): 126 s on one H200.", "single points in HSE06, with the search for lower states, in our DFT code (162 atoms): 39 s on one H200.", "the whole cell's rough r²SCAN force constants, by finite differences, in our DFT code, 17 runs (161 atoms): 119 to 194 s each on one H200.", "r²SCAN saddle search and single point, in our DFT code, 9 runs (161 atoms): 14 to 18 s each on one H200.", "HSE06 saddle search and single point, in our DFT code, 9 runs (161 atoms): 25 to 36 s each on one H200.", "the molecule O₂ in each method, in our DFT code (2 atoms): 54 s on one H200.", "r²SCAN relaxation and single point, in our DFT code, 2 runs (161 to 162 atoms): 175 to 316 s each on 8 vCPUs (AMD EPYC, Intel Xeon).", "single points in HSE06, DD-PBE0, HISS, with the search for lower states, in our DFT code, 2 runs (161 to 162 atoms): 40 to 51 s each on one H100.", "HSE06 relaxation and single point, in our DFT code (161 atoms): 23 s on one H100.", "the whole cell's rough r²SCAN force constants, by finite differences, in our DFT code, 3 runs (161 to 162 atoms): 123 to 152 s each on one H100."]}